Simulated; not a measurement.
{"formula": "La5Ir2Au2", "space_group": "Cmce", "property": "Bader charges", "method": {"name": "r²SCAN, with Bader's analysis of the density", "program": "our DFT code", "known_error": "In our tests on over 100 crystals, our DFT code's and VASP's mean charges of an element differed by 0.01 e in the median, and by about 0.3 e at most, in perchlorates, where our DFT code's match a calculation with all the electrons."}, "notes": ["Sites are numbered by element in the order of the structure's list, and are given only where an element's atoms differ by 0.05 e or more.", "A Bader charge is not an oxidation state: in a salt it's usually smaller, and in an alloy it also counts how the atoms share the space.", "Our own script averages the atoms' charges, and gives any maximum of the density on a bond between two like atoms of a non-metal or metalloid to those atoms.", "Electrons between the atoms, as in an electride, count as an atom's unless the density has a maximum there.", "The values leave out spin–orbit coupling."], "values": {"mean_charges_e": {"La": 1.36, "Ir": -1.88, "Au": -1.52}, "charges_of_unlike_sites_e": {"La1": 1.22, "La2": 1.4}, "mean_basin_volumes_Å3": {"La": 23.1, "Ir": 29.6, "Au": 35.6}}, "structure": {"cell": {"a": 15.47, "b": 7.895, "c": 8.049}, "sites": [["La", "4a", 0, 0, 0], ["La", "16g", 0.1269, 0.1691, 0.3308], ["Ir", "8f", 0, 0.1342, 0.6315], ["Au", "8d", 0.208, 0, 0]], "relaxed_in": "r²SCAN", "starting_structure": "a calculated one from the Alexandria database"}, "ground_state": {"method": "r²SCAN", "program": "our DFT code", "energy_above_hull_meV_per_atom": 39, "magnetic_order": "none"}, "run_times": {"this_property": ["Our DFT code, r²SCAN single point with Bader charges (18 atoms, 200 k-points): 47 s on 16 vCPUs (Intel Xeon)."]}}